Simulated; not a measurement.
{"formula": "Sr5LaMg6", "space_group": "Immm", "property": "optical response and colour of a metal", "method": {"name": "r²SCAN", "program": "dft", "known_error": "In our tests on 21 metals, its reflectance near 633 nm missed the measured one by 4 percentage points in the median, but by 19 to 28 in copper, TiN and AuAl₂, and in an earlier test by 38 in VN."}, "notes": ["The spectrum is that of independent particles, without local fields or spin–orbit coupling. The free electrons' damping isn't calculated, but taken as 0.1 eV. The transitions between bands are smeared by 0.1 eV, and their lifetimes, which would smooth peaks and dips, are left out.", "A reflectance is a flat surface's at normal incidence, and the colour is that of its mirror reflection in daylight. They and ε are means over polarisations. The film is free-standing and has that mean ε, and the sunlight is AM1.5G. The sphere is far smaller than the wavelength, and a value for a range is a mean over photon energy. The dip is the lowest clear local minimum from 390 to 750 nm, and its place is only rough.", "r²SCAN misplaces the f levels of La, so the transitions from or to them are unreliable.", "The lowest plasmon is taken as the first energy at which ε₁ rises through zero with an ε₂ under 2, or under 5 if that zero is sharp. The strongest peak of energy loss can lie far higher. Over 8 eV ε₁ often grazes zero, so the plasmon can be many eV wide, and another zero could have counted. Its energy hasn't been tested against measurement."], "structure": {"cell": {"a": 5.901, "b": 8.275, "c": 17.678}, "sites": [["Sr", "2a", 0, 0, 0], ["Sr", "4i", 0, 0, 0.3296], ["Sr", "4j", 0.5, 0, 0.1637], ["La", "2d", 0.5, 0, 0.5], ["Mg", "4h", 0, 0.2297, 0.5], ["Mg", "8l", 0, 0.2626, 0.1625]], "relaxed_in": "r²SCAN", "starting_structure": "a calculated one from the Alexandria database"}, "values": {"unscreened_plasma_energy_of_free_electrons_eV": 2.8, "least_unscreened_plasma_energy_over_polarisations_eV": 2.51, "polarisation_of_plasmon_and_onset": "along a", "lowest_plasmon_eV": 9.41, "interband_onset_eV": null, "reflectance_percent": {"450 nm": 54, "550 nm": 55, "633 nm": 58, "650 nm": 56}, "permittivity_at_633_nm": {"ε1": -6.2, "ε2": 12}, "dip_in_reflectance": {"wavelength_nm": 480, "reflectance_percent": 50}, "interband_ε2": {"0.5 eV": 76, "0.75 eV": 38, "1 eV": 19, "1.25 eV": 13, "1.5 eV": 12, "2 eV": 12, "3 eV": 5.8, "5 eV": 1.9}, "plasmonic_quality_−ε1/ε2_at_633_nm": 0.5, "colour_CIELAB": {"L*": 80, "a*": 3, "b*": 3, "C*": 4}, "sunlight_absorbed_by_an_opaque_piece_percent": 38, "daylight_through_a_10_nm_film_percent": 41, "width_of_hyperbolic_range_eV": 0.0, "absorption_of_a_small_sphere_in_water_um2_per_um3": {"400 to 700 nm": 32, "700 to 1350 nm": 8.7}, "mean_interband_ε2_from_800_to_2500_nm": 27}, "ground_state": {"method": "r²SCAN", "program": "dft", "energy_above_hull_meV_per_atom": 41, "magnetic_order": "none"}, "notes_on_the_results": {"notes": ["The free electrons' plasma energy is 2.80 eV (3.0 along a, 2.5 along b and 2.9 along c). The plasmon is given for light polarised along a, where the crystal conducts best. With the transitions between bands, the lowest plasmon lies at 9.41 eV, where that polarisation's ε₁ rises through zero and ε₂, with the free electrons' part, is 0.21.", "For light polarised along a, the ε₂ of the transitions between bands is already over 1 at 0.3 eV, the lowest energy that is looked at, so no onset is given. A clear window, in which it stays under 1 just above the plasmon, is looked for only where the plasmon lies under 5 eV.", "Between 0.5 and 5 eV, a small sphere of it in water absorbs with its most prominent peak at 4.43 eV, where its cross-section for each volume is 195 μm² per μm³ and ε is −2.8 + 2.1i. The sphere's plasmon needs ε₁ near −3.5 and a small ε₂."]}, "run_times": {"this_property": ["r²SCAN single point with independent-particle optics (12 atoms, 144 k-points, 213 bands, k·p interpolation between the k-points): 2.6 min on 4 vCPUs (AMD EPYC)."]}}